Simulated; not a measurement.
{"formula": "Y2ZnTiO6", "space_group": "P2_1/c", "property": "elastic stiffness", "method": {"name": "r²SCAN, from the stresses under strains of about 1% with the atoms relaxed, at 0 K", "program": "dft", "known_error": "In our tests of r²SCAN on semiconductors and insulators without moments, the bulk modulus was typically 6% from the measured one (167 crystals), and the shear modulus 4%, mostly too high (57)."}, "notes": ["The constants are the independent ones, in Voigt's notation, with x along a and y in the plane of a and b.", "The first three moduli are a polycrystal's, as Hill's means of Reuss's and Voigt's bounds, and they give the sound speeds and the Debye temperature. The hydrostatic bulk modulus is a single crystal's, in the limit of zero pressure. The minimum conductivity is Cahill's estimate of what vibrations alone would carry in the same solid fully disordered, at high temperature, and isn't the crystal's.", "An elastically stable crystal can still have unstable vibrations.", "The remaining notes are on the crystal's structure and ground state.", "In a wide-gap oxide of Ti, V, Nb, Ta, Mo or W, the gap in r²SCAN is typically 0 to 15% below the measured edge of absorption, by our tests."], "values": {"bulk_modulus_GPa": 185, "shear_modulus_GPa": 79.7, "young_modulus_GPa": 209, "poisson_ratio": 0.31, "elastically_stable": true, "elastic_constants_GPa": {"C11": 296, "C12": 135, "C13": 127, "C22": 312, "C23": 153, "C33": 240, "C44": 114, "C55": 83.4, "C66": 67.7, "C15": 1.4, "C25": -0.8, "C35": 1.8, "C46": 4.0}, "density_g_per_cm3": 5.65, "hydrostatic_bulk_modulus_GPa": 183, "bulk_modulus_bounds_GPa": [183, 186], "shear_modulus_bounds_GPa": [77.4, 81.9], "universal_anisotropy_index": 0.3, "bulk_over_shear_modulus": 2.32, "young_moduli_along_x_y_z_GPa": [215, 202, 150], "linear_compressibilities_along_x_y_z_per_TPa": [1.77, 1.25, 2.43], "longitudinal_sound_speed_km_per_s": 7.18, "transverse_sound_speed_km_per_s": 3.76, "mean_sound_speed_km_per_s": 4.2, "debye_temperature_K": 556, "minimum_lattice_thermal_conductivity_W_per_m_K": 1.6}, "structure": {"cell": {"a": 5.293, "b": 5.632, "c": 9.241, "beta": 124.3}, "sites": [["Y", "4e", 0.2281, 0.0705, 0.7477], ["Zn", "2a", 0, 0, 0], ["Ti", "2d", 0.5, 0, 0.5], ["O", "4e", 0.1444, 0.1843, 0.4441], ["O", "4e", 0.256, 0.7053, 0.4364], ["O", "4e", 0.3753, 0.0446, 0.258]], "relaxed_in": "r²SCAN", "starting_structure": "a calculated one from the Open Quantum Materials Database"}, "ground_state": {"method": "r²SCAN", "program": "dft", "energy_above_hull_meV_per_atom": 24, "magnetic_order": "none"}, "run_times": {"this_property": ["r²SCAN relaxation in a fixed cell for the elastic constants, 9 runs (20 atoms, 90 k-points): from 7 s (1 step) to 23 s (5 steps) on 16 vCPUs (AMD EPYC), summing to 2.4 min."]}}